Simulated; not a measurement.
{"formula": "ScTi2SnC", "space_group": "P4/mmm", "property": "orbital make-up of the electronic states", "method": {"name": "r²SCAN, with Löwdin's projections of the states", "program": "our DFT code", "known_error": "In our tests on 61 crystals, our DFT code and VASP agreed within 0.05 eV on a centre and 1 point on a share nine times in ten, but another choice of orbitals often changes a share by 10 to 60% of itself, and typically moves a centre by 0.1 eV, or by 0.3 for an early metal's d and 0.7 for a metal's p."}, "notes": ["Our DFT code projects the states on free atoms' orbitals, made orthogonal by Löwdin's method, and our own script averages over energy, so counts and shares are approximate.", "A shell's centre is the mean energy of the middle 80% of its filled states, over all its element's atoms, and its marks are the means around their 10% and 90% points. Its count includes its share of the bonds, so a formally empty shell has one too.", "Energies are from the Fermi level, and states are counted down to −17 eV. A shell may have gaps between its marks, so its centre is a mean and needn't be a level. Weight in a distant band can pull a mark far out, and the centre too.", "Densities of states are of both spins, and are converged to about 5%, except beside narrow peaks and in dips. Those at the Fermi level are averaged over about 0.1 eV, so beside a steep edge they take in its tail.", "The rest of the states lies in shells that aren't named, such as most elements' outer s, or in no orbital, as between the atoms. Most metals' empty p shells aren't projected on, so their neighbours' counts and shares take in part of that weight.", "The d shell of Sc is wide enough to take in part of the neighbours' states, so its weight in the filled states and at the Fermi level can be too high.", "These states are calculated without spin–orbit coupling, which would split Sn 5p."], "caution": "The crystal's structure or ground state is in some doubt; see the notes after the results.", "structure": {"cell": {"a": 4.248, "c": 4.518}, "sites": [["Sc", "1a", 0, 0, 0], ["Ti", "2e", 0, 0.5, 0.5], ["Sn", "1c", 0.5, 0.5, 0], ["C", "1b", 0, 0, 0.5]], "relaxed_in": "r²SCAN", "starting_structure": "a calculated one from the Alexandria database"}, "values": {"filled_shells": {"Sc 3d": {"electrons_per_atom": 2.0, "centre_eV": -2.56, "lower_mark_eV": null, "upper_mark_eV": -0.4}, "Ti 3d": {"electrons_per_atom": 2.9, "centre_eV": -2.09, "lower_mark_eV": -5.7, "upper_mark_eV": -0.3}, "Sn 5s": {"electrons_per_atom": 1.4, "centre_eV": -8.41, "lower_mark_eV": -8.9, "upper_mark_eV": -6.8}, "Sn 5p": {"electrons_per_atom": 3.3, "centre_eV": -3.09, "lower_mark_eV": -4.9, "upper_mark_eV": -2.1}, "C 2p": {"electrons_per_atom": 3.5, "centre_eV": -3.55, "lower_mark_eV": -5.0, "upper_mark_eV": -2.4}}, "states_at_the_fermi_level_per_eV_per_atom": 0.6, "mean_states_per_eV_per_atom_in_ranges_from_the_fermi_level": {"−1.5 to 0 eV": 0.41, "−0.3 to 0 eV": 0.61, "0 to 0.3 eV": 0.67, "0 to 1.5 eV": 0.92}, "shares_at_the_fermi_level_percent": {"Ti 3d": 72, "Sc 3d": 17, "C 2p": 2, "Sn 5p": 2, "the rest": 7}, "states_at_the_fermi_level_per_eV_per_atom_of_its_element": {"Sc 3d": 0.51, "Ti 3d": 1.09, "Sn 5s": 0.007, "Sn 5p": 0.062, "C 2p": 0.062}}, "ground_state": {"method": "r²SCAN", "program": "our DFT code", "energy_above_hull_meV_per_atom": 84, "magnetic_order": "ferrimagnetic"}, "notes_on_the_results": {"notes": ["Part of Sc 3d lies far down, among the s bands, which pull its lower mark down to −7.1 eV, so that isn't given as a value.", "Within 1.5 eV of the Fermi level the density of states, per eV and atom and averaged over about 0.1 eV, is highest (1.11) at +0.75 eV. Within 1.5 eV of the Fermi level it is lowest (0.11) at −1.40 eV.", "The remaining notes are on the crystal's structure and ground state.", "DFT often gives a metal weak moments that the real one lacks, so this one's may not be real.", "In its magnetic order, a distortion strains the crystal by up to 0.3%, which is averaged out in the structure that is given."]}, "run_times": {"this_property": ["Our DFT code, r²SCAN single point with density of states (20 atoms, 200 k-points, 1,296-point k-mesh for the density of states, spin-polarised): 2.5 min on 16 vCPUs (AMD EPYC)."]}}